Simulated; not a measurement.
{"formula": "CaW2Al4", "space_group": "I4/mmm", "property": "Bader charges", "method": {"name": "r²SCAN, with Bader's analysis of the density", "program": "our DFT code", "known_error": "In our tests on over 100 crystals, our DFT code's and VASP's mean charges of an element differed by 0.01 e in the median, and by about 0.3 e at most, in perchlorates, where our DFT code's match a calculation with all the electrons."}, "notes": ["A Bader charge is not an oxidation state: in a salt it's usually smaller, and in an alloy it also counts how the atoms share the space.", "Our own script averages the atoms' charges, and gives any maximum of the density on a bond between two like atoms of a non-metal or metalloid to those atoms.", "Electrons between the atoms, as in an electride, count as an atom's unless the density has a maximum there.", "The values leave out spin–orbit coupling."], "structure": {"cell": {"a": 6.739, "c": 5.324}, "sites": [["Ca", "2a", 0, 0, 0], ["W", "4d", 0, 0.5, 0.25], ["Al", "8h", 0.3041, 0.3041, 0]], "relaxed_in": "r²SCAN", "starting_structure": "a calculated one, made by putting other elements into a structure from the Materials Project or the Crystallography Open Database and relaxing it with the learned potential PET-OMat"}, "values": {"mean_charges_e": {"Ca": 1.28, "W": -1.53, "Al": 0.45}, "mean_basin_volumes_Å3": {"Ca": 12.7, "W": 25.9, "Al": 14.1}}, "ground_state": {"method": "r²SCAN", "program": "our DFT code", "energy_above_hull_meV_per_atom": 46, "magnetic_order": "none"}, "run_times": {"this_property": ["Our DFT code, r²SCAN single point with Bader charges (7 atoms, 720 k-points): 25 s on 4 vCPUs (AMD EPYC)."]}}